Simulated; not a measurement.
{"formula": "Sc2Zn3Ge3", "space_group": "Pmmm", "property": "optical response and colour of a metal", "method": {"name": "r²SCAN", "program": "dft", "known_error": "In our tests on 21 metals, its reflectance near 633 nm missed the measured one by 4 percentage points in the median, but by 19 to 28 in copper, TiN and AuAl₂, and in an earlier test by 38 in VN."}, "notes": ["The spectrum is that of independent particles, without local fields or spin–orbit coupling. The free electrons' damping isn't calculated, but taken as 0.1 eV. The transitions between bands are smeared by 0.1 eV, and their lifetimes, which would smooth peaks and dips, are left out.", "A reflectance is a flat surface's at normal incidence, and the colour is that of its mirror reflection in daylight. They and ε are means over polarisations. The film is free-standing and has that mean ε, and the sunlight is AM1.5G. The sphere is far smaller than the wavelength, and a value for a range is a mean over photon energy. The dip is the lowest clear local minimum from 390 to 750 nm, and its place is only rough.", "The lowest plasmon is taken as the first energy at which ε₁ rises through zero with an ε₂ under 2, or under 5 if that zero is sharp. The strongest peak of energy loss can lie far higher. Over 8 eV ε₁ often grazes zero, so the plasmon can be many eV wide, and another zero could have counted. Its energy hasn't been tested against measurement."], "values": {"unscreened_plasma_energy_of_free_electrons_eV": 5.65, "least_unscreened_plasma_energy_over_polarisations_eV": 5.49, "polarisation_of_plasmon_and_onset": "none, as they are those of the mean ε", "lowest_plasmon_eV": 15.71, "interband_onset_eV": null, "reflectance_percent": {"450 nm": 66, "550 nm": 66, "633 nm": 65, "650 nm": 65}, "permittivity_at_633_nm": {"ε1": -8.9, "ε2": 30}, "dip_in_reflectance": {"wavelength_nm": 720, "reflectance_percent": 62}, "interband_ε2": {"0.5 eV": 113, "0.75 eV": 63, "1 eV": 41, "1.25 eV": 33, "1.5 eV": 27, "2 eV": 29, "3 eV": 13, "5 eV": 9.7}, "plasmonic_quality_−ε1/ε2_at_633_nm": 0.29, "colour_CIELAB": {"L*": 85, "a*": -1, "b*": 0, "C*": 1}, "sunlight_absorbed_by_an_opaque_piece_percent": 31, "daylight_through_a_10_nm_film_percent": 15, "width_of_hyperbolic_range_eV": 0.0, "absorption_of_a_small_sphere_in_water_um2_per_um3": {"400 to 700 nm": 12, "700 to 1350 nm": 4.1}, "mean_interband_ε2_from_800_to_2500_nm": 49}, "structure": {"cell": {"a": 4.048, "b": 4.185, "c": 7.87}, "sites": [["Sc", "2q", 0, 0, 0.257], ["Zn", "1e", 0, 0.5, 0], ["Zn", "2t", 0.5, 0.5, 0.2384], ["Ge", "1b", 0.5, 0, 0], ["Ge", "1d", 0.5, 0, 0.5], ["Ge", "1g", 0, 0.5, 0.5]], "relaxed_in": "r²SCAN", "starting_structure": "a calculated one from the Alexandria database"}, "ground_state": {"method": "r²SCAN", "program": "dft", "energy_above_hull_meV_per_atom": 79, "magnetic_order": "none"}, "notes_on_the_results": {"notes": ["The free electrons' plasma energy is 5.65 eV (5.5 along a, 5.7 along b and 5.8 along c). With the transitions between bands, the lowest plasmon lies at 15.71 eV, where the mean ε₁ rises through zero and ε₂, with the free electrons' part, is 0.30.", "The mean ε₂ of the transitions between bands is already over 1 at 0.3 eV, the lowest energy that is looked at, so no onset is given. A clear window, in which it stays under 1 just above the plasmon, is looked for only where the plasmon lies under 5 eV.", "At 633 nm, by axis, ε is −6.2 + 32i along a, −18 + 34i along b and −2.6 + 25i along c. Depending on the polarisation, it reflects 64% along a, 72% along b and 59% along c, a contrast of 13 points.", "The absorption of a small sphere of it in water has no strong, clear peak between 0.5 and 5 eV, but rises to 55 μm² per μm³ by 5 eV. The sphere's plasmon needs ε₁ near −3.5 and a small ε₂."]}, "run_times": {"this_property": ["r²SCAN single point with independent-particle optics (8 atoms, 448 k-points, 224-point k-mesh for the optics, 103 bands, k·p interpolation between the k-points): 83 s on 4 vCPUs (AMD EPYC)."]}}